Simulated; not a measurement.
{"series": "CH3CH(CH3)NCCH3* → CH3C(CH3)NCCH3* + H*, on the clean faces of conductors", "what_changes": "the face", "about": "These values are gathered from the members' own records, and the series may have further members that aren't given here. A pair of members is compared in the methods that have both. The methods disagree on it if two put it in opposite orders, each by more than any stated margin, and it's otherwise too close to tell if one is within that margin. Signs are counted likewise. A percentage is null where the mean size is within the margin. Agreement between methods doesn't show that they're right.", "quantities": [{"quantity": "the reaction's energy, in eV", "methods_and_checks": ["Plane-wave PAW DFT. rev-vdW-DF2 made the structures and vibrations, from starts that learned potentials proposed, and r²SCAN+rVV10, optB88-vdW and RPBE are single points on those structures. optB88-vdW is close kin to rev-vdW-DF2, so their agreement shows little, and RPBE has no dispersion, so it binds large fragments too weakly. A star marks what is adsorbed. Each fragment is alone in its cell on a clean face, where a film that grows is crowded and rough. Energies are electronic, with no zero-point energy unless they say so. Against 9 binding energies of H, O and small molecules on Ru, Rh and Ir, derived from measurements, the mean absolute error was 0.33 eV (29% of the mean size) in rev-vdW-DF2, 0.49 (43%) in r²SCAN+rVV10, 0.33 (29%) in optB88-vdW and 0.29 (25%) in RPBE. In rev-vdW-DF2, all of them were too strong. RPBE's error is mostly that of NH₃ and two alkanes, which it binds too weakly or not at all. In rev-vdW-DF2, 7 differences between them of over 0.2 eV (0.61 on average) were 25% off, and 100% had the right sign. So rev-vdW-DF2 missed our pass mark (0.2 eV and 25%, with differences under 50% off and 85% right in sign). Trends between faces are barely tested. No measured case had a halogen, a precursor or a large ligand, or was on Mo or a compound."], "members": [{"member": "CoSi₂(111)", "rev-vdW-DF2": 0.6, "r²SCAN+rVV10": 0.62, "optB88-vdW": 0.64, "RPBE": 0.69}, {"member": "NiAl(100)", "rev-vdW-DF2": 0.33, "r²SCAN+rVV10": 0.41, "optB88-vdW": 0.31, "RPBE": 0.48}, {"member": "Ni₂Al₃(10-11)", "rev-vdW-DF2": 0.39, "r²SCAN+rVV10": 0.5, "optB88-vdW": 0.35, "RPBE": 0.21}, {"member": "θ-CuAl₂(001)", "rev-vdW-DF2": 0.41, "r²SCAN+rVV10": 0.4, "optB88-vdW": 0.38, "RPBE": 0.37}, {"member": "θ-CuAl₂(101)", "rev-vdW-DF2": 0.77, "r²SCAN+rVV10": 0.79, "optB88-vdW": 0.79, "RPBE": 0.77}], "agreement": {"margin": 0.05, "all methods but RPBE": {"on_each_member's_sign": {"agree": 5, "disagree": 0}, "on_each_pair's_order": {"agree": 7, "disagree": 0, "too_close_to_tell": 3}}, "all methods": {"on_each_member's_sign": {"agree": 5, "disagree": 0}, "on_each_pair's_order": {"agree": 7, "disagree": 3}}, "r²SCAN+rVV10 against rev-vdW-DF2": {"on_each_member's_sign": {"agree": 5, "disagree": 0}, "on_each_pair's_order": {"agree": 8, "disagree": 0, "too_close_to_tell": 2}, "mean_difference": 0.044, "mean_absolute_difference_as_percent_of_the_mean_size": 9.6, "mean_absolute_difference_in_changes_between_members_as_percent_of_their_mean_size": 27.5}, "optB88-vdW against rev-vdW-DF2": {"on_each_member's_sign": {"agree": 5, "disagree": 0}, "on_each_pair's_order": {"agree": 8, "disagree": 0, "too_close_to_tell": 2}, "mean_difference": -0.006, "mean_absolute_difference_as_percent_of_the_mean_size": 6.0, "mean_absolute_difference_in_changes_between_members_as_percent_of_their_mean_size": 19.3}, "RPBE against rev-vdW-DF2": {"on_each_member's_sign": {"agree": 5, "disagree": 0}, "on_each_pair's_order": {"agree": 7, "disagree": 2, "too_close_to_tell": 1}, "mean_difference": 0.004, "mean_absolute_difference_as_percent_of_the_mean_size": 18.4, "mean_absolute_difference_in_changes_between_members_as_percent_of_their_mean_size": 72.5}}}, {"quantity": "the barrier, as the rise from the reactants to the highest of them, the top and the products, in eV", "methods_and_checks": ["Plane-wave PAW DFT. rev-vdW-DF2 made the structures and vibrations, from starts that learned potentials proposed, and r²SCAN+rVV10, optB88-vdW and RPBE are single points on those structures. optB88-vdW is close kin to rev-vdW-DF2, so their agreement shows little, and RPBE has no dispersion, so it binds large fragments too weakly. A star marks what is adsorbed. Each fragment is alone in its cell on a clean face, where a film that grows is crowded and rough. Energies are electronic, with no zero-point energy unless they say so. Against 15 barriers of small molecules on Ru, Rh, Ir and NiAl, derived from measurements (three are those of functionals that match molecular beams, one of them RPBE), the mean absolute error was 0.41 eV (46% of the mean size) in rev-vdW-DF2, 0.50 (55%) in r²SCAN+rVV10, 0.35 (39%) in optB88-vdW and 0.16 (18%) in RPBE. On average rev-vdW-DF2 put the 7 from the gas 0.56 eV (77%) too low, the 5 splittings on the surface 0.29 eV (31%) too low and the 3 recombinations 0.28 eV (22%) too high. In rev-vdW-DF2, 29 differences between them of over 0.2 eV (0.87 on average) were 58% off, and 86% had the right sign. So rev-vdW-DF2 missed our pass mark (0.2 eV and 25%, with differences under 50% off and 85% right in sign). RPBE met it. Trends between faces are barely tested. No measured case had a halogen, a precursor or a large ligand, or was on Mo or a silicide."], "members": [{"member": "CoSi₂(111)", "rev-vdW-DF2": 1.22, "r²SCAN+rVV10": 1.4, "optB88-vdW": 1.24, "RPBE": 1.42}, {"member": "NiAl(100)", "rev-vdW-DF2": 0.88, "r²SCAN+rVV10": 0.91, "optB88-vdW": 0.91, "RPBE": 0.97}, {"member": "Ni₂Al₃(10-11)", "rev-vdW-DF2": 1.18, "r²SCAN+rVV10": 1.27, "optB88-vdW": 1.19, "RPBE": 1.15}, {"member": "θ-CuAl₂(001)", "rev-vdW-DF2": 0.83, "r²SCAN+rVV10": 0.86, "optB88-vdW": 0.83, "RPBE": 0.93}, {"member": "θ-CuAl₂(101)", "rev-vdW-DF2": 1.37, "r²SCAN+rVV10": 1.49, "optB88-vdW": 1.43, "RPBE": 1.5}], "agreement": {"margin": 0.05, "all methods but RPBE": {"on_each_member's_sign": {"agree": 5, "disagree": 0}, "on_each_pair's_order": {"agree": 8, "disagree": 0, "too_close_to_tell": 2}}, "all methods": {"on_each_member's_sign": {"agree": 5, "disagree": 0}, "on_each_pair's_order": {"agree": 8, "disagree": 0, "too_close_to_tell": 2}}, "r²SCAN+rVV10 against rev-vdW-DF2": {"on_each_member's_sign": {"agree": 5, "disagree": 0}, "on_each_pair's_order": {"agree": 8, "disagree": 0, "too_close_to_tell": 2}, "mean_difference": 0.09, "mean_absolute_difference_as_percent_of_the_mean_size": 8.2, "mean_absolute_difference_in_changes_between_members_as_percent_of_their_mean_size": 27.5}, "optB88-vdW against rev-vdW-DF2": {"on_each_member's_sign": {"agree": 5, "disagree": 0}, "on_each_pair's_order": {"agree": 8, "disagree": 0, "too_close_to_tell": 2}, "mean_difference": 0.024, "mean_absolute_difference_as_percent_of_the_mean_size": 2.2, "mean_absolute_difference_in_changes_between_members_as_percent_of_their_mean_size": 9.9}, "RPBE against rev-vdW-DF2": {"on_each_member's_sign": {"agree": 5, "disagree": 0}, "on_each_pair's_order": {"agree": 8, "disagree": 0, "too_close_to_tell": 2}, "mean_difference": 0.098, "mean_absolute_difference_as_percent_of_the_mean_size": 10.0, "mean_absolute_difference_in_changes_between_members_as_percent_of_their_mean_size": 35.2}}}]}